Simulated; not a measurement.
{"property": "adsorption energy", "adsorbate": "AcOH", "adsorbate_name": "acetic acid", "adsorbate_formula": "C2H4O2", "surface": "α-cristobalite SiO₂(101) with 4.9 single silanols per nm²", "series": ["Adsorption of the carboxylic acids, RCOOH, on α-cristobalite SiO₂(101) with 4.9 single silanols per nm², changing the group R", "Adsorption of AcOH on hydroxylated crystalline oxides, changing the oxide", "Adsorption of AcOH on hydroxylated SiO₂, changing its form and face", "Adsorption of AcOH on the metals, nitrides and oxides that meet in selective deposition, changing the surface", "Adsorption of AcOH on α-cristobalite SiO₂(101), changing how the surface is ended"], "definition": "The energy of the slab with one adsorbate, less those of the relaxed clean slab and the free adsorbate, so that a negative one means binding. It has no zero-point, thermal or spin–orbit term.", "method": "Plane-wave PAW DFT, with a dipole correction and Gaussian smearing of 0.01 eV, extrapolated to none. r²SCAN+rVV10 relaxed the slabs at a cutoff of 570 eV with the Γ point. rev-vdW-DF2, RPBE-D3, HSE06-D3 and ωB97M-V are self-consistent single points on those structures, at 510 eV (570 for ωB97M-V). D3 is the dftd3 library's, with zero damping for RPBE and Becke–Johnson damping for HSE06. The free adsorbate is in a box, at Γ. The DFT code's cutoffs are the middle of a smooth edge, and its single points have its search for lower electronic states. The slab's runs have no spin, and that with the adsorbate was tested for a magnetic state.", "slab": "The slab was cut from the bulk crystal, with two sheets of tetrahedra. Its lowest layers are held at the bulk's places, and their cut bonds are capped with H. Its top was annealed with the learned potential PET-MAD-S 1.6, and r²SCAN+rVV10 then chose among several forms. Its cell has 64 O, 32 Si and 16 H, and one adsorbate on one side, which is 0.61 per nm².", "search": "The learned potential PET-MAD with D3 and another learned potential proposed poses from 240 starts and 72 further moves. DFT took a few steps in 10 trials, and went on to relax 2. The search was for the whole molecule, and didn't look for its reactions, whose products may lie much lower. Starts were put in contact, so a barrier may lie between the gas and a structure here.", "known_errors": "Against 14 measured energies of small molecules on hydroxylated silica, r²SCAN+rVV10 failed our check. It missed them by 0.51 eV on average (95% of their mean), mostly binding too strongly, and changes between like cases by 0.30 eV (326%). The other methods' errors in the energies were 83% in rev-vdW-DF2, 78% in RPBE-D3, 101% in HSE06-D3 and 93% in ωB97M-V. All but one of those cases set a powder against the best site of a small patch of glass, which has deep hollows and strained Si. They leave out additions across a Si–O bond, by a rule made after the first results. On quartz, the one crystal, r²SCAN+rVV10's error was 5%. In 76 adsorptions of molecules on silicon and, less often, its oxide and nitride, mostly weak ones, the mean differences from our values corrected to CCSD(T) were 8% (0.05 eV) for r²SCAN+rVV10, 10% for rev-vdW-DF2, 12% for ωB97M-V, 15% for RPBE-D3 and 17% for HSE06-D3. In 70 random cases, two searches that were at least as thorough as this one differed by over 0.05 eV in five (by up to 1.2 eV, or about 50%), and in a sixth only one of them found a minimum with the molecule whole. So a lower structure is missed in a few per cent or more. In 25 cases, 1.3 to 2 times the area moved the energy by 0.02 eV on average (1%), and 0.19 at most. In 27 cases on nine crystalline faces, a slab half as thick again moved it by 0.01 eV on average (1%) and 0.08 at most, but on rutile TiO₂(110) the thickness moved it by up to 0.3 eV (12%).", "adsorption_energy_eV": {"r²SCAN+rVV10": -0.91, "rev-vdW-DF2": -0.85, "RPBE-D3": -0.72, "HSE06-D3": -0.9, "ωB97M-V": -0.84}, "agreement": "The 5 functionals agree on the sign. They span 0.19 eV, or 21% of r²SCAN+rVV10's value.", "log10_of_the_desorption_rate_per_s": {"about": "Only an estimate, which takes the binding energy for the barrier. Its prefactor of 1e16 per second is assumed, and could be off by two or three powers of ten. Each 0.1 eV of error in the energy is about another, and r²SCAN+rVV10 mostly binds too strongly, so the true rate is probably higher, and may lie outside the range. A reaction may come first.", "150 °C": {"r²SCAN+rVV10": 5, "range_over_the_functionals": [5, 7]}, "300 °C": {"r²SCAN+rVV10": 8, "range_over_the_functionals": [8, 10]}}, "in_r²SCAN+rVV10": {"geometry": {"about": "A bond here is a distance within 0.4 Å of the sum of two covalent radii, or 0.3 Å with H.", "binding": "No atom of it is within bonding distance of the surface. It donates 1 hydrogen bond and accepts 2 hydrogen bonds.", "hydrogen_bonds_ang": [{"surface O–H···O": 1.66}, {"adsorbate O–H···O": 1.69}, {"surface O–H···O": 1.91}], "height_of_its_lowest_O_over_the_outermost_O_ang": 1.14, "its_most_changed_bonds_free_and_adsorbed_ang": {"C–O": [[1.356, 1.314], [1.203, 1.229]], "O–H": [[0.968, 0.993]], "C–H": [[1.085, 1.094], [1.091, 1.087], [1.09, 1.087]]}, "largest_move_in_the_slab_but_for_H_ang": {"O": 0.35}, "shortest_distance_to_its_periodic_images_ang": 9.31}, "parts_of_the_energy_eV": {"straining_the_slab": 0.26, "straining_the_adsorbate": 0.09, "joining_the_two_in_those_shapes": -1.26}, "rVV10's_term_within_the_whole_eV": -0.17, "bader_charges_e": {"net_on_the_adsorbate's_atoms": 0.02, "at_its_closest_bonds_before_and_after": {"adsorbate H (which had bonds to 1 O)": [0.59, 0.65], "surface O (which had bonds to 1 H and 1 Si)": [-1.45, -1.46], "surface H (which had bonds to 1 O)": [0.62, 0.66], "adsorbate O (which had bonds to 1 C)": [-1.23, -1.26]}}, "dipole_of_the_free_adsorbate_debye": 1.77, "shift_of_the_vacuum_level_on_adsorption_eV": -0.3, "structure": {"about": "In Å, from the slab's nearest atom, with z along the outward normal.", "cell_ang": [[12.857, 0.0, 0.0], [-2.052, 12.692, 0.0], [0.0, 0.0, 29.0]], "adsorbate": ["C 1.90 0.87 1.90", "C 2.03 -0.48 1.28", "O 1.14 -1.02 0.64", "O 3.22 -1.03 1.45", "H 0.86 1.06 2.16", "H 2.20 1.61 1.15", "H 2.55 0.97 2.76", "H 3.29 -1.83 0.86"], "nearest_atoms_of_the_slab": ["H 0.00 0.00 0.00", "O 3.51 -2.77 -0.52", "H 0.42 -2.49 -0.35", "H 3.45 -3.74 -0.55", "O -0.59 0.65 -0.46", "O -0.27 -3.04 -0.74", "Si 3.66 -1.99 -1.96", "O 2.32 -1.14 -2.26", "O 1.15 2.24 -1.80", "O 4.91 -0.98 -1.85", "Si -0.14 1.26 -1.88"]}}, "orbital_levels_from_the_vacuum_eV": {"about": "A thin slab's edges differ from a thick crystal's, and may be those of either face. An empty level within 1.2 eV of the vacuum is left out.", "r²SCAN+rVV10": {"clean_slab_over_the_whole_zone": {"highest_filled": -8.31, "lowest_empty": -1.59}, "free_adsorbate": {"highest_filled": -6.82}, "with_the_adsorbate_on_the_mesh": {"highest_filled": -7.67, "lowest_empty": -1.45, "shares_of_those_on_the_adsorbate": [0.81, 0.85]}}, "HSE06": {"clean_slab_over_the_whole_zone": {"highest_filled": -9.17, "lowest_empty": -1.4}, "free_adsorbate": {"highest_filled": -7.8}, "with_the_adsorbate_on_the_mesh": {"highest_filled": -8.6, "shares_of_those_on_the_adsorbate": [0.8]}}}, "runs_below": "They are those on the slab with its adsorbate, and any that ran out of memory. The references' had like inputs, and are left out with their warnings. The first steps were stopped after six on purpose, which the DFT code can call a failure.", "run_times": ["relaxations with a learned potential, and not DFT, 2 runs (120 atoms): 2 to 46 s each on one shared H100.", "anneals by molecular dynamics, and relaxations with a learned potential, and not DFT (120 atoms): 53 s on one shared H100.", "search for poses with the learned potential PET-MAD-S 1.6.0 and D3 (120 atoms): 1,399 s on 16 vCPUs (AMD EPYC).", "r²SCAN+rVV10 first steps from several poses in the DFT code, 3 runs (120 atoms): 175 to 239 s each on 8 vCPUs (AMD EPYC).", "r²SCAN+rVV10 relaxation, 2 runs (120 atoms): 120 to 162 s each on 8 vCPUs (AMD EPYC).", "r²SCAN+rVV10 single point (120 atoms): 181 s on 8 vCPUs (AMD EPYC).", "rev-vdW-DF2 and RPBE single points (120 atoms): 41 s on 8 vCPUs (Intel Xeon).", "HSE06 single point (120 atoms): 18 s on one H200.", "ωB97M-V single point (120 atoms): 22 s on one H200."]}